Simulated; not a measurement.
{"step": "AlH3(N(CH3)3)* → AlH2(N(CH3)3)* + H*", "covered_by": "Me-amd*, 4 in the cell, or 2.5 a nm²", "abbreviations": {"Me-amd": "N,N'-dimethylacetamidinate, C4H9N2"}, "face": "Ir(111)", "about": "Part of a network of reactions for the thermal atomic layer deposition of Ir on itself. The slab was cut from the crystal at rev-vdW-DF2's lattice (a = 3.859 Å), and is 11.1 Å thick, with its lowest 67% of atoms held. In rev-vdW-DF2's tests of this slab with Cl, CO and an adatom, a finer k-mesh than the energies' moved an energy of adsorption by up to 0.02 eV (1.0%), a wider cell (where the site was the same) by 0.05 eV (2.3%), and more held layers by 0.06 eV (2.9%), where the percentages are of those energies' mean size.", "method": "Plane-wave PAW DFT in our DFT code. rev-vdW-DF2 made the structures and vibrations, from starts that learned potentials proposed, and r²SCAN+rVV10, optB88-vdW and RPBE are single points on those structures. optB88-vdW is close kin to rev-vdW-DF2, so their agreement shows little. RPBE has no dispersion, so it binds large fragments too weakly, to the slab and to each other. A star marks what is adsorbed. Energies are electronic, with no zero-point energy unless they say so. PET-MAD ran with D3 dispersion. The slab is Ir150, with its lowest 100 atoms held, in a cell of 1.61 nm² by 30 Å, with a dipole correction. Its k-mesh is 2×2 shifted for structures and 3×3 shifted for energies, which are extrapolated from a Gaussian smearing of 0.2 eV. Each energy had a search for lower electronic states. rev-vdW-DF2's also tested for a magnet, and the other methods have spin only where it found one. In a bond or a structure the slab's atoms are marked (s) and the layer's (l), and z is from the slab's highest atom under the layer alone. Atoms count as bonded within 1.22 times the sum of their covalent radii plus 0.1 Å, and hollows of different stacking aren't told apart. Wavenumbers are with the slab held still, so by the reduced mass the stretch of a bond to one of its atoms is too low, by up to about half where that atom is much the lighter. The layer is held still too, so the stretch of a heavy atom's bond to one of its light atoms can be several times too low. The layer's copies are spectators, and whatever the equation names is added to them. Every structure has that same count, which stay whole on the slab but are arranged anew, and its energy is taken against the layer alone, as its own search arranged it, which needn't be the lowest way. What is added can squeeze the spectators into the rest of a small cell, which can cost more than on a wide face at this coverage. Only a metal atom that is added, bare or in a complex, may bond to spectators, and not if one of its ligands is their like. Any other bond to one counts as another species, and so as another step. Whether such a layer would form, or last at a process's temperature, isn't tested here. Each reactant and product is at its lowest found, in a cell of its own with the whole layer. But AlH3(N(CH3)3)* was sought by landing the free molecule, so a lower form may lie behind a barrier. A path may pass through such a form, and the values still count from the given one.", "the_layer_alone_in_rev-vdW-DF2": {"copies_by_their_bonds": {"N to 1 Ir (×2)": 4}}, "search": "The learned potential PET-MAD began 18 scans and 40 guesses with the bonds half made, tried tops in 64 further arrangements of the spectators, and refined the lowest. DFT tried 3 of its lowest paths, and a lower one may exist. Moves between sites, of the spectators too, are taken to be faster than the step.", "known_errors": ["Against 15 barriers of small molecules on Ru, Rh, Ir and NiAl, derived from measurements (three are those of functionals that match molecular beams, one of them RPBE), the mean absolute error was 0.41 eV (46% of the mean size) in rev-vdW-DF2, 0.50 (55%) in r²SCAN+rVV10, 0.35 (39%) in optB88-vdW and 0.16 (18%) in RPBE. On average rev-vdW-DF2 put the 7 from the gas 0.56 eV (77%) too low, the 5 splittings on the surface 0.29 eV (31%) too low and the 3 recombinations 0.28 eV (22%) too high. In rev-vdW-DF2, 29 differences between them of over 0.2 eV (0.87 on average) were 58% off, and 86% had the right sign. So rev-vdW-DF2 missed our pass mark (0.2 eV and 25%, with differences under 50% off and 85% right in sign). RPBE met it. Trends between faces are barely tested. No measured case had a halogen, a precursor or a large ligand, or was on Mo or a silicide.", "In all 26 whole reactions that were checked against tabulated enthalpies (of metal halides, carbonyls and RuO₄), all four methods put the way from the gaseous precursor to the film too far uphill, by a mean 1.6 to 1.9 eV a molecule (47% to 57% of the mean size). Their spread doesn't show this error, and how it's shared among the steps is unknown.", "That check is of clean faces. Among spectators only two values were checked, water's binding among O on Ru and CO's barrier to burning among O on Rh (with 0.44 of a layer, against the measured 0.5), and the mean absolute error was 0.18 eV (20% of the mean size) in rev-vdW-DF2, 0.33 (37%) in r²SCAN+rVV10, 0.18 (21%) in optB88-vdW and 0.27 (30%) in RPBE. These are too few for a pass.", "A lower arrangement may exist. A fragment that is no step's reactant has seldom had such a start.", "Of 161 random states and tops on covered faces, a search twice as long from another seed found one lower by over 0.1 eV for 29 (18%), by 1.12 eV at most, and only a higher one for 25. It found one for 1 of the 2 that had none.", "In 14 random cases with no spin in the narrower cells, VASP's r²SCAN+rVV10 gave the saddles' heights over their two ends within 0.008 eV of this program's on average (1.0% of their mean size), and 0.04 eV at worst."], "outcome": "The top is a saddle that was converged on DFT's forces, with a negative curvature along its mode. DFT relaxations from its two sides gave the structures before and after it. Those could stop at 0.05 eV/Å, so either may be a shelf and no true minimum.", "top_above_the_reactants_eV": {"covered": {"rev-vdW-DF2": 0.32, "r²SCAN+rVV10": 0.29, "optB88-vdW": 0.37, "RPBE": 0.79, "range": "0.50 eV, 113% of their mean size (0.08 eV without RPBE)"}, "clean": {"rev-vdW-DF2": 0.11, "r²SCAN+rVV10": 0.14, "optB88-vdW": 0.13, "RPBE": 0.12}}, "top_above_the_free_molecule_eV": {"covered": {"rev-vdW-DF2": -3.12, "r²SCAN+rVV10": -3.91, "optB88-vdW": -2.97, "RPBE": -0.76, "range": "3.15 eV, 117% of their mean size (0.94 eV without RPBE)", "signs": "agree"}, "clean": {"rev-vdW-DF2": -4.38, "r²SCAN+rVV10": -5.14, "optB88-vdW": -4.14, "RPBE": -3.21}}, "rise_of_the_top_from_the_clean_face_eV": {"rev-vdW-DF2": 1.26, "r²SCAN+rVV10": 1.23, "optB88-vdW": 1.17, "RPBE": 2.46, "range": "1.29 eV, 84% of their mean size (0.09 eV without RPBE)", "signs": "agree"}, "entrance": "PET-MAD pressed the molecule through the layer onto the slab and lifted it off in several ways, and DFT relaxed only the highest point of the lowest one or two, with the height of its centre held and springs that keep its bonds from stretching far, which can raise it. A point whose layer then moved by over 0.8 Å is passed over, so the easiest way in may be lower. It lay 5.9 Å from the slab, and at -0.23 eV against the free molecule in rev-vdW-DF2. So no clear barrier over the gas was seen, but the potential may hide one further in. The layer moved by up to 0.3 Å in that relaxation, so a point further in may lie higher.", "rates": {"about": "By transition-state theory, at kT/h over the highest in free energy of the top and the two sides, with no tunnelling, diffusion or count of equivalent paths. Where two fragments meet, a constant is per site, and is to be multiplied by both coverages. The adsorbate's atoms vibrate harmonically on a rigid slab, with imaginary modes and those under 50 cm⁻¹ raised to that, which understates the entropy of what is loosely bound. They leave out the layer's own vibrations and the entropy of its arrangements. The products apart have no energy here, so no rise to them is counted.", "°C": [200, 300, 400], "forward": {"rev-vdW-DF2_zero_point_change_to_the_top_eV": -0.07, "rev-vdW-DF2_prefactor_over_the_top_at_300_°C_per_s": "1.7e+13", "log10_rate_constant_per_s": {"rev-vdW-DF2": [10.6, 11.1, 11.5], "r²SCAN+rVV10": [10.9, 11.3, 11.7], "optB88-vdW": [10.0, 10.7, 11.1], "RPBE": [5.5, 6.9, 7.9], "range": [5.4, 4.4, 3.8], "range_without_RPBE": [0.9, 0.6, 0.6]}}, "from_the_gas": {"about": "Of an ideal gas that is trapped at every collision, and then either leaves or takes this step, on 15 sites a nm². It assumes a free way to where the path begins, which may be a ready hole in the layer, so the real chance may be orders of magnitude lower.", "collisions_per_site_and_s_at_10_Pa": [8600.0, 7800.0, 7200.0], "log10_chance_per_collision_if_the_way_in_is_free": {"rev-vdW-DF2": [0.0, 0.0, 0.0], "r²SCAN+rVV10": [0.0, 0.0, 0.0], "optB88-vdW": [0.0, 0.0, 0.0], "RPBE": [0.0, 0.0, -0.1], "range": [0.0, 0.0, 0.1], "range_without_RPBE": [0.0, 0.0, 0.0]}}}, "in_rev-vdW-DF2": {"apart": {"AlH3(N(CH3)3)*": "Al to 3 Ir; H to 1 Ir (×3)", "H*": "H to 1 Ir"}, "along_the_path": {"before": {"eV_against_the_top_on_the_structures_mesh": -0.06, "parting_Al1–H17_Å": 2.02, "bonded": "Al to 3 Ir; H to 1 Ir (×3)"}, "top": {"eV_against_the_top_on_the_structures_mesh": 0.0, "parting_Al1–H17_Å": 2.59, "bonded": "Al to 3 Ir; H to 1 Ir (×3)"}, "after": {"eV_against_the_top_on_the_structures_mesh": -0.01, "parting_Al1–H17_Å": 2.79, "bonded": "Al to 3 Ir; H to 1 Ir (×2); H to 2 Ir"}}, "at_the_top": {"bonds_to_the_slab_Å": {"Al1–Ir(s)": [2.35, 2.41, 2.45], "H15–Ir(s)": [1.67], "H16–Ir(s)": [1.67], "H17–Ir(s)": [1.66]}, "own_bonds_Å": {"Al1–N6": 2.02, "C2–N6": 1.49, "N6–C7": 1.49, "N6–C11": 1.49, "Al1–H15": 1.89, "Al1–H16": 1.89}, "bader_charge_e": 1.32, "bader_charges_e": {"Al1": 2.19, "C2": 0.25, "N6": -1.15, "C7": 0.27, "C11": 0.28}, "work_function_eV": {"the_layer_alone": 3.1, "with_it": 2.38}, "wavenumbers_cm-1": "333i 60 76 97 153 176 181 227 265 282 293 305 339 408 419 424 429 481 541 796 826 842 965 981 1033 1083 1085 1218 1221 1222 1388 1389 1416 1422 1428 1430 1443 1451 1456 1767 1790 1793 2914 2922 2934 3005 3009 3020 3030 3032 3055", "to_the_nearest_spectators_Å": ["H12–H(l) 2.00", "H14–H(l) 2.01", "H3–H(l) 2.23"], "structure_Å": "Al1 0.00 0.00 1.70; C2 -0.60 -1.93 3.63; H3 -1.41 -2.18 2.94; H4 0.31 -2.43 3.26; H5 -0.83 -2.26 4.65; N6 -0.39 -0.45 3.63; C7 -1.64 0.24 4.03; H8 -2.44 -0.01 3.31; H9 -1.94 -0.08 5.04; H10 -1.48 1.32 4.01; C11 0.70 -0.11 4.58; H12 0.81 0.98 4.63; H13 0.46 -0.51 5.58; H14 1.64 -0.55 4.22; H15 1.75 -0.72 1.64; H16 -0.18 1.88 1.64; H17 -2.45 -0.72 1.25; Ir(s) -1.41 -0.75 -0.04; Ir(s) 1.53 -0.72 -0.02; Ir(s) 0.05 1.75 -0.02; H(l) 0.87 2.46 3.29; H(l) 3.04 -1.90 3.71; H(l) -3.15 -3.58 2.96"}}, "notes": ["Some of the clean face's values are from a cell of another width."], "doubts": ["Some of these results are doubtful; see the notes after them."], "notes_on_the_results": {"doubts": ["On PET-MAD 9 of 56 starts of AlH3(N(CH3)3)* broke up, so it may split where it reaches the slab, as most of those starts put it in a ready hole in the layer. Its state is only the lowest that stayed whole.", "On PET-MAD 40 of 112 starts of AlH3(N(CH3)3)* on the clean face broke up, so it may split as it lands. Its state is only the lowest that stayed whole."]}, "run_times": ["a search for a fragment's layers with the learned potential PET-MAD (270 atoms): 10,262 s on 16 vCPUs (AMD EPYC).", "anneals by molecular dynamics, and relaxations with a learned potential, and not DFT (210 atoms): 48 s on one shared H100.", "relaxations with a learned potential, and not DFT (210 atoms): 1 s on one shared H100.", "rev-vdW-DF2 relaxation of a slab in our DFT code, 4 runs (210 atoms): 426 to 557 s each on 16 vCPUs (AMD EPYC).", "rev-vdW-DF2 single point on a slab in our DFT code, with a search for lower electronic states, 2 runs (210 to 227 atoms): 760 to 1,086 s each on 32 vCPUs (AMD EPYC, Intel Xeon).", "a search for a fragment's poses with the learned potential PET-MAD (167 atoms): 2,840 s on 16 vCPUs (Intel Xeon).", "a search for a step's saddles with the learned potential PET-MAD, 2 runs (167 to 227 atoms): 990 to 3,201 s each on 16 vCPUs (AMD EPYC).", "a search for a fragment's poses among spectators with the learned potential PET-MAD (227 atoms): 4,127 s on 16 vCPUs (Intel Xeon).", "rev-vdW-DF2 search for a saddle and its ends in our DFT code, with the learned potential PET-MAD choosing the steps (227 atoms): 4,926 s on 16 vCPUs (Intel Xeon).", "r²SCAN+rVV10 single point on a slab in our DFT code, with a search for lower electronic states, 2 runs (210 to 227 atoms): 612 to 1,064 s each on 32 vCPUs (Intel Xeon).", "optB88-vdW single point on a slab in our DFT code, with a search for lower electronic states, 2 runs (210 to 227 atoms): 145 to 194 s each on 32 vCPUs (AMD EPYC, Intel Xeon).", "RPBE single point on a slab in our DFT code, with a search for lower electronic states, 2 runs (210 to 227 atoms): 130 to 217 s each on 32 vCPUs (AMD EPYC, Intel Xeon).", "rev-vdW-DF2 single point on a slab in our DFT code, with a search for lower electronic states (210 atoms): 254 s on 16 vCPUs (Intel Xeon).", "rev-vdW-DF2 force constants of an adsorbate by finite differences in our DFT code, 3 runs (227 atoms): 2,495 to 4,815 s each on 16 vCPUs (Intel Xeon)."]}